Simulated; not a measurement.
{"formula": "W3Se4S2", "space_group": "P-6m2", "property": "surface energy and band edges", "of": {"face": "(0 0 0 1)", "termination": "Se, with W at 1.68 Å, Se at 3.36 Å and S at 6.54 Å beneath it as cut"}, "method": {"name": "r²SCAN+rVV10 on a slab, with HSE06 for the band edges that are marked so", "program": "dft", "known_error": "In our tests on ten faces, ionisation energies were on average 0.4 eV off in HSE06 and 0.8 in r²SCAN, and up to 1.1 and 1.7 too low (MgO), and seven faces' affinities 0.3 and 0.4 eV off on average, and up to 0.9 and 1.2; the surface energy is untested."}, "notes": ["Layers, chains or molecules can stay where the learned potential left them, with forces under the limit, so the outer atoms' moves are unsure.", "The cut breaks no bond between nearest neighbours.", "The slab is bare and stoichiometric. A learned potential (PET-OMat) chose its cut and starting positions, from which r²SCAN+rVV10 relaxed it, with its middle held. A reconstruction may have been missed.", "The remaining notes are on the crystal's structure and ground state.", "With spin–orbit coupling a gap in r²SCAN+rVV10 is usually too narrow, so it needn't be nearer the real one than the gap without."], "caution": "Some of these results are doubtful; see the notes after them.", "structure": {"cell": {"a": 3.253, "c": 20.001}, "sites": [["W", "1a", 0, 0, 0], ["W", "2h", "1/3", "2/3", 0.3197], ["Se", "2g", 0, 0, 0.2356], ["Se", "2g", 0, 0, 0.4038], ["S", "2h", "1/3", "2/3", 0.0768]], "relaxed_in": "r²SCAN+rVV10", "starting_structure": "a calculated one from the Alexandria database", "slab": {"atoms": 18, "thickness_A": 40.0, "surface_cell": {"a": 3.25, "b": 3.25, "gamma": 120.0}}}, "values": {"surface_energy_J_per_m2": 0.13, "cleavage_energy_meV_per_A2": 16.7, "ionisation_energy_eV": 5.16, "electron_affinity_eV": 4.41, "ionisation_energy_hse06_eV": 5.34, "electron_affinity_hse06_eV": 4.26, "gap_at_face_eV": 0.75, "tensile_surface_stress_averaged_over_directions_N_per_m": 0.0, "outer_atoms_move_out_from_slab_middle_A": {"Se": 0.0}}, "ground_state": {"method": "r²SCAN+rVV10", "program": "dft", "energy_above_hull_meV_per_atom": 21, "magnetic_order": "none"}, "notes_on_the_results": {"notes": ["Those differ slightly, which adds to the error of any difference between the runs, and can by itself fail a check.", "The values leave out spin–orbit coupling, which takes the crystal's gap from 0.75 to 0.61 eV, and can move both band edges.", "The remaining notes are on the crystal's structure and ground state.", "At its size, the gap in r²SCAN+rVV10 is typically 20 to 40% too narrow, by our tests, and can be under half the real one."]}, "run_times": {"this_property": ["The learned potential PET-OMat, first guess at the structure, which DFT may not use (9 atoms): 9 s on 4 vCPUs (Intel Xeon).", "The learned potential PET-OMat, screening and relaxations of candidate slabs (at most 128 atoms, 15 faces): 4.4 min on 16 vCPUs (AMD EPYC).", "r²SCAN+rVV10 relaxation in a fixed cell (9 atoms, 49 k-points, cell with vacuum, 2 steps): 13 s on 4 vCPUs (AMD EPYC).", "r²SCAN+rVV10 relaxation in a fixed cell (18 atoms, 49 k-points, cell with vacuum, 2 steps): 10 s on 16 vCPUs (AMD EPYC).", "r²SCAN+rVV10 single point, 4 runs: from 6 s (9 atoms, 25 k-points, cell with vacuum) to 29 s (9 atoms, 162 k-points) on 4 vCPUs, summing to 83 s.", "r²SCAN+rVV10 single point with band energies (18 atoms, 81 k-points, bands at 19 k-points, cell with vacuum): 13 s on 16 vCPUs (AMD EPYC).", "r²SCAN+rVV10 single point with band energies, 2 runs (9 atoms, bands at 1 k-point): 15 s (128 k-points) and 17 s (162 k-points) on 4 vCPUs (AMD EPYC).", "HSE06 single point with band energies (9 atoms, 128 k-points, bands at 3 k-points): 37 s on 16 vCPUs (AMD EPYC).", "HSE06 single point (9 atoms, 128 k-points): 33 s on 16 vCPUs (AMD EPYC).", "HSE06 single point (9 atoms, 25 k-points, cell with vacuum): 10 s on 16 vCPUs (AMD EPYC).", "Together these used 1.8 vCPU-hours."]}}